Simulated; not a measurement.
{"formula": "La3AgAl3", "space_group": "C2/m", "property": "plasma frequency and Fermi velocity", "method": {"name": "r²SCAN", "program": "The DFT code and BoltzTraP2 26.3.1", "known_error": "In our tests on 28 metals, its plasma frequencies missed the measured ones by 13% in the median and were mostly too high, most of all in the magnets Fe and FeSn, at 1.7 and 2.6 times the measured."}, "notes": ["BoltzTraP2 interpolated the bands from 3322 irreducible k-points. The sums over the Fermi surface are at 300 K, without spin–orbit coupling. The plasma frequency is Drude's, unscreened. All electrons are taken to have one mean free path λ, which isn't calculated. Correlations that make electrons heavier are left out."], "values": {"plasma_frequency_eV": 2.28, "rms_fermi_velocity_1e5_m_per_s": 2.87, "resistivity_times_mean_free_path_1e-16_ohm_m2": 30.0, "lowest_plasma_frequency_eV": 2.08, "highest_plasma_frequency_eV": 2.61, "resistivity_times_mean_free_path_along_best_axis_1e-16_ohm_m2": 25.8, "resistivity_times_mean_free_path_along_worst_axis_1e-16_ohm_m2": 32.9}, "structure": {"cell": {"a": 11.031, "b": 4.834, "c": 14, "beta": 102.37}, "sites": [["La", "4i", 0.0064, 0, 0.2602], ["La", "4i", 0.1757, 0, 0.5541], ["La", "4i", 0.3551, 0, 0.8649], ["Ag", "4i", 0.3371, 0, 0.0984], ["Al", "4i", 0.1053, 0, 0.9703], ["Al", "4i", 0.305, 0, 0.2838], ["Al", "4i", 0.4831, 0, 0.59]], "relaxed_in": "r²SCAN", "starting_structure": "a calculated one from the Alexandria database"}, "ground_state": {"method": "r²SCAN", "program": "dft", "energy_above_hull_meV_per_atom": 55, "magnetic_order": "none"}, "notes_on_the_results": {"notes": ["The plasma frequency is 2.61 eV at 15° from a, 2.11 at 15° from the normal to the ab plane and 2.08 along b, with a root mean square of 2.28. On their own k-mesh, these sums have 0.63 states per eV and atom at the Fermi level.", "The resistivity times λ is 25.8 × 10⁻¹⁶ Ω m² at 15° from a, 32.4 along b and 32.9 at 15° from the normal to the ab plane, with a harmonic mean of 30.0."]}, "run_times": {"this_property": ["r²SCAN single point with band energies, 10 runs (14 atoms, 128 k-points): from 10 s (bands at 61 k-points) to 2.2 min (bands at 1,130 k-points) on 16 vCPUs, summing to 9.3 min.", "BoltzTraP2, band interpolation and Boltzmann transport, 4 runs (14 atoms, 8 bands): from 4 s (61 irreducible k-points) to 6 s (1,130 irreducible k-points) on 4 vCPUs (AMD EPYC), summing to 18 s.", "BoltzTraP2, band interpolation and Boltzmann transport (14 atoms, 8 bands, 3,322 irreducible k-points): 26 s on 32 vCPUs (Intel Xeon).", "Together these used 2.7 vCPU-hours."]}}